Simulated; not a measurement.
{"formula": "RaSr2Po3", "space_group": "P-3m1", "property": "refractive index and optical absorption", "method": {"name": "r²SCAN with spin–orbit coupling, by independent particles, with the shift that would give HSE06's gap without the coupling, and without excitons, local fields or phonons", "program": "dft", "known_error": "In our tests it missed 15 measured gaps of compounds of Tl, Pb or Bi by 0.4 eV on average, mostly too low, and eight refractive indices were 4% too high."}, "notes": ["Each transition is smeared by 0.1 eV, which limits how well an onset is placed.", "The remaining notes are on the crystal's structure and ground state.", "Nearly all the compounds of Po and Ra from which the hull is built are copies of like elements' compounds, so a missing competing phase is likelier than usual.", "Without spin–orbit coupling, the gap in r²SCAN+rVV10 of a compound of Pb, Bi or Po can be far wider than the real one, as it is in PbTe and Bi₂Te₃.", "With spin–orbit coupling a gap in r²SCAN+rVV10 is usually too narrow, so it needn't be nearer the real one than the gap without."], "caution": "Some of these results are doubtful; see the notes after them.", "structure": {"cell": {"a": 4.938, "c": 12.134}, "sites": [["Ra", "1a", 0, 0, 0], ["Sr", "2d", "1/3", "2/3", 0.3418], ["Po", "1b", 0, 0, 0.5], ["Po", "2d", "1/3", "2/3", 0.8156]], "relaxed_in": "r²SCAN+rVV10", "starting_structure": "a guess, made by putting other elements into another crystal's structure, with its cell estimated from like compounds, by learned potentials and a fit to DFT's volumes"}, "values": {"refractive_index_at_long_wavelengths": 2.6, "electronic_permittivity": 6.77, "refractive_index_at_589_nm": 3.15, "refractive_index_at_589_nm_by_polarisation": {"across c": 3.13, "along c": 3.18}, "birefringence_at_long_wavelengths": 0.018, "birefringence_at_589_nm": 0.052, "abbe_number": null, "onset_of_direct_absorption_at_1_per_μm_eV": 1.65, "onset_above_band_gap_eV": 0.2, "onset_of_direct_absorption_at_10_per_μm_eV": 2.18, "direct_absorption_at_589_nm_per_μm": 7.7, "efficiency_of_an_ideal_solar_cell_0.5_μm_thick_by_direct_absorption_percent": 25.7}, "ground_state": {"method": "r²SCAN+rVV10", "program": "dft", "energy_above_hull_meV_per_atom": 13, "magnetic_order": "none"}, "notes_on_the_results": {"notes": ["Every transition is moved up by 0.03 eV, which without the coupling would make the least direct gap 2.24 eV, as in HSE06. The coupling narrows r²SCAN's least direct gap by 0.71 eV, to 1.50 eV, which the shift makes 1.53 eV. It narrows r²SCAN's band gap by 0.73 eV, and the same change turns the 2.17 eV in HSE06 into 1.44 eV.", "The polarisations' onsets lie close together: their spread, from where one reaches 1 per μm to where all do, is 0.04 eV.", "Up to 9 eV, the mean ε₂, smoothed by 0.1 eV, has peaks of 8.0 at 4.5 eV and 8.1 at 5.3 eV.", "Light of 589 nm lies above the direct gap, so the index there is the real part of a complex one, which we haven't tested and which can change fast with the wavelength. The mean index rises by 0.0276 from 656 to 486 nm, for an Abbe number of 77.9, which doesn't count, since the crystal absorbs at or near those wavelengths.", "Sunlight (AM1.5G) offers 31.2 mA/cm² above the band gap of 1.44 eV, of which a film 500 nm thick on a mirror, with no reflection at its front, absorbs 24.5 by direct transitions. With only the radiative loss of a perfect absorber with that gap, a film's efficiency would be 25.7%.", "Without the coupling, by the same functional and shift, absorption would reach 1 per μm at 2.32 eV, which is 0.15 eV above its band gap of 2.17 eV; the index at 589 nm would be 2.86; a film's efficiency would be 15.0%."]}, "run_times": {"this_property": ["r²SCAN single point, 2 runs (6 atoms): 6 s (50 k-points) and 10 s (144 k-points) on 4 vCPUs (Intel Xeon).", "r²SCAN single point with band energies, 2 runs (6 atoms, 50 k-points): 9 s (bands at 20 k-points) and 16 s (bands at 51 k-points) on 4 vCPUs (Intel Xeon).", "HSE06 single point with band energies (6 atoms, 50 k-points, bands at 3 k-points): 36 s on 16 vCPUs (Intel Xeon).", "r²SCAN+SOC single point with band energies (6 atoms, 50 k-points, with a search for the band edges over many further k-points): 2.1 min on 16 vCPUs (Intel Xeon).", "r²SCAN+SOC single point with independent-particle optics (6 atoms, 72 k-points, 4,608-point k-mesh for the optics, 116 empty bands): 15 min on 32 vCPUs (AMD EPYC).", "r²SCAN single point with independent-particle optics (6 atoms, 72 k-points, 4,608-point k-mesh for the optics, 58 empty bands): 3.0 min on 16 vCPUs (Intel Xeon).", "r²SCAN single point with independent-particle optics (6 atoms, 72 k-points, 58 empty bands, k·p interpolation between the k-points): 9.0 min on 4 vCPUs (Intel Xeon).", "Together these used 10 vCPU-hours."]}}